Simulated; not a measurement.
{"formula": "CaIrO3", "space_group": "P6_322", "property": "optical response and colour of a metal", "method": {"name": "r²SCAN", "program": "dft", "known_error": "In our tests on 21 metals, its reflectance near 633 nm missed the measured one by 4 percentage points in the median, but by 19 to 28 in copper, TiN and AuAl₂, and in an earlier test by 38 in VN."}, "notes": ["The spectrum is that of independent particles, without local fields or spin–orbit coupling. The free electrons' damping isn't calculated, but taken as 0.1 eV. The transitions between bands are smeared by 0.1 eV, and their lifetimes, which would smooth peaks and dips, are left out.", "A reflectance is a flat surface's at normal incidence, and the colour is that of its mirror reflection in daylight. They and ε are means over polarisations. The film is free-standing and has that mean ε, and the sunlight is AM1.5G. The sphere is far smaller than the wavelength, and a value for a range is a mean over photon energy. The dip is the lowest clear local minimum from 390 to 750 nm, and its place is only rough.", "The lowest plasmon is taken as the first energy at which ε₁ rises through zero with an ε₂ under 2, or under 5 if that zero is sharp. The strongest peak of energy loss can lie far higher.", "The remaining notes are on the crystal's structure and ground state.", "Without a U, r²SCAN can turn an insulating oxide or halide with moments into a metal.", "r²SCAN can give a metal moments that are too large, or that the real one lacks, and can choose the wrong order."], "caution": "Some of these results are doubtful; see the notes after them.", "structure": {"cell": {"a": 5.49, "c": 5.179}, "sites": [["Ca", "2c", "1/3", "2/3", 0.25], ["Ir", "2b", 0, 0, 0.25], ["O", "6g", 0.7167, 0, 0]], "relaxed_in": "r²SCAN", "starting_structure": "a calculated one from the Alexandria database"}, "values": {"unscreened_plasma_energy_of_free_electrons_eV": 2.71, "least_unscreened_plasma_energy_over_polarisations_eV": 0.58, "polarisation_of_plasmon_and_onset": "along c", "lowest_plasmon_eV": 1.99, "interband_onset_eV": null, "width_of_clear_window_above_plasmon_eV": 1.53, "reflectance_percent": {"450 nm": 16, "550 nm": 11, "633 nm": 23, "650 nm": 29}, "permittivity_at_633_nm": {"ε1": 3.3, "ε2": 0.13}, "dip_in_reflectance": {"wavelength_nm": 580, "reflectance_percent": 10}, "interband_ε2": {"0.5 eV": 1.2, "0.75 eV": 0.26, "1 eV": 0.1, "1.25 eV": 0.07, "1.5 eV": 0.06, "2 eV": 0.03, "3 eV": 1.4, "5 eV": 1.4}, "colour_CIELAB": {"L*": 42, "a*": 13, "b*": -8, "C*": 15}, "sunlight_absorbed_by_an_opaque_piece_percent": 72, "daylight_through_a_10_nm_film_percent": 95, "width_of_hyperbolic_range_eV": 1.44, "absorption_of_a_small_sphere_in_water_um2_per_um3": {"400 to 700 nm": 2.9, "700 to 1350 nm": 15}, "mean_interband_ε2_from_800_to_2500_nm": 0.23}, "ground_state": {"method": "r²SCAN", "program": "dft", "energy_above_hull_meV_per_atom": 84, "magnetic_order": "ferromagnetic", "kind_of_order_is_decided_in_this_method": false}, "notes_on_the_results": {"notes": ["The free electrons' plasma energy is 2.71 eV (0.6 across c and 4.6 along c). The plasmon is given for light polarised along c, where the crystal conducts best. With the transitions between bands, the lowest plasmon lies at 1.99 eV, where that polarisation's ε₁ rises through zero and ε₂, with the free electrons' part, is 0.30. By axis, the lowest plasmons are: 0.45 eV across c and 1.99 eV along c.", "Up to 8 eV, the mean ε₂ of the transitions between bands has local peaks of 1.8 at 4.3 eV and 11 at 6.2 eV. For light polarised along c, the ε₂ of the transitions between bands is already over 1 at 0.3 eV, the lowest energy that is looked at, so no onset is given. But it falls under 1 higher up. Counting only energies below 5 eV, it stays there longest from 0.64 eV, and that stretch ends at 3.52 eV. It stays under 1 from the plasmon up to 3.52 eV, which is a clear window of 1.53 eV.", "At 633 nm, by axis, ε is 5.1 + 0.04i across c and −0.19 + 0.31i along c. Depending on the polarisation, it reflects 15% across c and 40% along c, a contrast of 25 points.", "Between 0.5 and 5 eV, a small sphere of it in water absorbs with its most prominent peak at 1.58 eV, where its cross-section for each volume is 95 μm² per μm³ and ε is −3.5 + 0.60i for the polarisation that absorbs most. The sphere's plasmon needs ε₁ near −3.5 and a small ε₂.", "From 0.49 eV to 1.93 eV the crystal is hyperbolic: ε₁ is negative for one polarisation and positive for another, and in both larger in size than ε₂. The loss matters least at 1.16 eV, where ε is 4.3 + 0.09i across c and −11 + 1.4i along c. Its lower end is set by the positive ε₁, and just beyond it ε is 0.76 + 0.94i across c. Its upper end is set by the negative ε₁, and just beyond it ε is −0.31 + 0.32i along c.", "These are the figures of the magnetic order that is given, and can change much with that order. The plasma energy and colour can be far off if the moments are false. Its free electrons move almost only along one direction. Such a metal often opens a gap by a Peierls distortion, which needs a larger cell or less symmetry than the relaxation allows.", "The remaining notes are on the crystal's structure and ground state.", "The crystal lies 84 meV per atom above another structure of this formula, a measured one (COD 9010357) in space group Cmcm.", "The magnetic order is undecided, since the lowest states are too close to rank with confidence.", "The Ir ions lie on a symmetry axis and, by a rough count from the net moment, may have their d level partly filled, and no run started from a Jahn–Teller distortion that alternates from ion to ion. So r²SCAN could have missed a gap that needs such a distortion, or an order of the orbitals or charges.", "The moments vanish in a run with spin–orbit coupling, so the magnetic order that is given may exist only without it."]}, "run_times": {"this_property": ["r²SCAN single point with independent-particle optics (10 atoms, 810 k-points, 63 empty bands, spin-polarised): 14 min on 16 vCPUs (AMD EPYC)."]}}